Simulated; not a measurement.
{"formula": "Li4PbSnO6", "space_group": "C2", "property": "spin–orbit splittings at the band edges", "method": {"name": "r²SCAN with spin–orbit coupling", "program": "dft", "known_error": "In our tests on 11 semiconductors with no atom heavier than tellurium, r²SCAN's split-off energies were typically 5% under the measured ones (in Carrier and Wei, arXiv:cond-mat/0403409), while its gaps are usually too narrow, and its spin splittings have had only one test against measurement (Sakano et al., arXiv:1205.3005)."}, "notes": ["The bands, and so the gap, were made self-consistent with spin–orbit coupling, with no atom moved.", "Coordinates of k are in the reciprocal axes of the conventional cell.", "The remaining notes are on the crystal's structure and ground state.", "The gap in r²SCAN is typically 20 to 30% too narrow, by our tests."], "structure": {"cell": {"a": 5.389, "b": 9.347, "c": 5.264, "beta": 109.71}, "sites": [["Li", "2a", 0, 0, 0], ["Li", "2a", 0, 0.3123, 0], ["Li", "2a", 0, 0.6694, 0], ["Li", "2b", 0, 0.1578, 0.5], ["Pb", "2b", 0, 0.491, 0.5], ["Sn", "2b", 0, 0.8251, 0.5], ["O", "4c", 0.2381, 0.8269, 0.2625], ["O", "4c", 0.232, 0.6648, 0.7428], ["O", "4c", 0.2419, 0.9811, 0.7391]], "relaxed_in": "r²SCAN", "starting_structure": "a calculated one from the Open Quantum Materials Database"}, "values": {"r²SCAN_gap_without_the_coupling_eV": 2.73, "r²SCAN_gap_with_the_coupling_eV": 2.74, "valence_top_at": "near k = (0.47, 0, −0.63)", "conduction_bottom_at": "Γ", "valence_spin_splitting_meV": 18, "conduction_spin_splitting_meV": 0, "conduction_spin_splitting_coefficient_α_eV_Å": "under 0.05"}, "ground_state": {"method": "r²SCAN", "program": "dft", "energy_above_hull_meV_per_atom": 10, "magnetic_order": "none"}, "notes_on_the_results": {"notes": ["Without the coupling, neither edge is a threefold level that lies clear of the other bands, so no split-off energy is given.", "Spins at the valence edge: the band's two branches lie 18 meV apart, with their spins roughly along [3 0 1]. The edge is a valley away from the k-points at which time reversal makes them meet, so it has no linear coefficient. Of such points the band comes nearest to the edge at the zone-boundary point k = (0, 1, 0), 29 meV lower, near which its branches part by 2αk, with α of 0.11 eV Å roughly along [1 0 −3], under 0.05 along [0 1 0], and next to nothing at right angles to both.", "Spins at the conduction edge: the band's two branches lie within 1 meV of each other. Near Γ they have no splitting that is linear in k, or one with a coefficient under 0.05 eV Å."]}, "run_times": {"this_property": ["r²SCAN+SOC single point with band energies (12 atoms, 80 k-points, with a search for the band edges over many further k-points): 18 s on 16 vCPUs (AMD EPYC)."]}}